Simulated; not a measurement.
{"formula": "HgMnF6", "space_group": "R-3", "property": "magnetic ground state among collinear orders", "method": {"name": "r²SCAN+U (U = 1.7 eV on Mn)", "program": "dft", "known_error": "On oxides and halides with a U in our tests, it told rightly whether a magnet has a net moment or is an antiferromagnet in 158 of 184, missed measured ordered moments by 0.3 μB on average, and gave an order to 10 of 11 that really have none. Its competing phases and elements may have used any of our builds. Put on one zero, their energies agreed within 0.13 meV per atom in nine of ten, but about one magnetic run in fifty ended in another state."}, "notes": ["The moments are spins alone, and a site's is that within a sphere whose radius is about 0.4 of its atom's shortest bond.", "The values with spin–orbit coupling rest on a further run, with no atom moved and the spins started along c. All the others leave it out.", "In our tests on five chlorides and bromides, the gap in r²SCAN with a U was up to 1.5 eV too narrow. We have tested no fluoride, whose gap may be several eV too narrow."], "caution": "Some of these results are doubtful; see the notes after them.", "structure": {"cell": {"a": 5.084, "c": 14.238}, "sites": [["Hg", "3a", 0, 0, 0], ["Mn", "3b", 0, 0, 0.5], ["F", "18f", -0.0193, 0.2806, 0.5738]], "relaxed_in": "r²SCAN+U (U = 1.7 eV on Mn)", "starting_structure": "a calculated one, made by putting other elements into a structure from the Materials Project or the Crystallography Open Database and relaxing it with the learned potential PET-OMat"}, "values": {"magnetic_order": "ferromagnetic", "kind_of_order_is_decided_in_this_method": true, "net_moment_μB_per_formula_unit": 3.0, "magnetisation_T": 0.33, "site_moments_μB": {"Mn": 2.51}, "with_spin_orbit": {"sizes_of_spin_moments_μB": {"Mn": 2.51}, "net_spin_moment_μB_per_formula_unit": 3.0}, "without_it_on_the_same_k_points": {"sizes_of_spin_moments_μB": {"Mn": 2.51}, "net_spin_moment_μB_per_formula_unit": 3.0}, "list_of_orders": [{"order": "parallel spins", "energy_meV_per_magnetic_atom": 0}, {"order": "spins opposed in 2/3 of the Mn–Mn pairs at 5.08 Å and 1/3 at 5.58 Å", "energy_meV_per_magnetic_atom": 0.6}, {"order": "spins opposed in none of the Mn–Mn pairs at 5.08 Å and all at 5.58 Å", "energy_meV_per_magnetic_atom": 0.8}, {"order": "spins opposed in 2/3 of the Mn–Mn pairs at 5.08 Å and 2/3 at 5.58 Å", "energy_meV_per_magnetic_atom": 1.0}]}, "ground_state": {"method": "r²SCAN+U", "program": "dft", "energy_above_hull_meV_per_atom": 0}, "notes_on_the_results": {"notes": ["By their coarse meshes of k-points, the list's energies can be several meV off.", "This is the lowest state found from five collinear starts. The list's distances and energies, per Mn, are from rougher runs with fewer k-points, on the structure relaxed from parallel spins. With the full k-points, and relaxed only where that promised a gain, the best other state lies 0.6 meV per Mn higher. The list leaves out the state without moments, which lies at +3629."]}}